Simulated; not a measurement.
{"formula": "PdV2Se2S4", "space_group": "C2/m", "property": "one free layer's structure and bands, and the energy to peel it off the crystal", "method": {"name": "r²SCAN+rVV10", "program": "dft", "known_error": "In our tests its exfoliation energies lay within the wide scatter of measurements for three crystals and 35% under the one measurement for a fourth, and of gapless layers only graphene has been compared, whose work function it put 0.3 eV too low."}, "notes": ["The layer's values leave out spin–orbit coupling.", "The shortest contact between the crystal's layers is S–S.", "The layer was relaxed with about 14 Å of vacuum between its images, keeping its symmetry, and wasn't tested for distortions or unstable vibrations. Its cell is converged to about 0.3% by its stress, with any steps made between relaxations in fixed cells.", "The space group and the ground state are the bulk crystal's, as are the sizes of the errors in the later notes, though their warnings about the method hold for the layer too."], "caution": "Some of these results are doubtful; see the notes after them.", "structure": {"free_layer": {"layer_group_in_its_standard_setting": "c2/m11", "cell": {"a": 3.122, "b": 9.134, "gamma": 99.84}, "columns": ["element", "x", "y", "height_Å"], "atoms": [["Pd", 0.0, 0.0, 0.0], ["V", 0.3479, 0.6958, -0.364], ["V", 0.6521, 0.3042, 0.364], ["Se", 0.1094, 0.2187, -1.447], ["Se", 0.8907, 0.7813, 1.447], ["S", 0.912, 0.8239, -1.701], ["S", 0.7594, 0.5189, -1.176], ["S", 0.2406, 0.4811, 1.176], ["S", 0.088, 0.1761, 1.701]], "relaxed_in": "r²SCAN+rVV10"}, "bulk_crystal": {"cell": {"a": 12.115, "b": 3.119, "c": 9.656, "beta": 114.44}, "sites": [["Pd", "2a", 0, 0, 0], ["V", "4i", 0.322, 0, 0.7046], ["Se", "4i", 0.0054, 0, 0.2563], ["S", "4i", 0.2096, 0, 0.1325], ["S", "4i", 0.3255, 0, 0.4505]], "relaxed_in": "r²SCAN+rVV10", "starting_structure": "a calculated one from the Open Quantum Materials Database"}}, "values": {"exfoliation_energy_meV_per_Å2": 25.2, "exfoliation_energy_meV_per_atom": 79, "layer_band_gap_eV": 0.0, "layer_states_at_fermi_level_per_eV_per_atom": 0.21, "layer_band_overlap_eV": 0.55, "layer_work_function_eV": 5.49, "layer_magnetic_order": "none", "layer_thickness_between_outermost_nuclei_Å": 3.4, "layer_strain_when_freed_percent": {"least": -0.3, "greatest": 0.1}, "layer_spacing_in_the_crystal_Å": 5.9, "shortest_contact_between_layers_Å": 3.46}, "ground_state": {"method": "r²SCAN+rVV10", "program": "dft", "energy_above_hull_meV_per_atom": 97, "magnetic_order": "none"}, "notes_on_the_results": {"notes": ["The layer's bands overlap only slightly, and the method makes gaps too narrow, so the real layer may have one."]}, "run_times": {"this_property": ["r²SCAN+rVV10 single point, 12 runs (9 atoms): from 11 s (108 k-points, cell with vacuum) to 39 s (1,188 k-points) on 16 vCPUs (AMD EPYC), summing to 5.5 min.", "r²SCAN+rVV10 relaxation in a fixed cell, 4 runs (9 atoms, 108 k-points, cell with vacuum): from 18 s (4 steps) to 23 s (5 steps) on 16 vCPUs (AMD EPYC), summing to 79 s.", "r²SCAN+rVV10 single point with band energies, 3 runs (9 atoms, 108 k-points, cell with vacuum): from 17 s (bands at 51 k-points) to 24 s (bands at 45 k-points) on 16 vCPUs (AMD EPYC), summing to 59 s.", "Together these used 2.1 vCPU-hours."]}}